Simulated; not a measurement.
{"material": "Ni(111) on TiO₂(101) (rutile structure)", "family": "metal films on oxides and halides", "design": {"metal": "Ni(111)", "substrate": "TiO2(101)"}, "interface": "Ni(111) on TiO₂(101) (rutile structure)", "metal_structure": "fcc", "model": "A clean film on a clean face, at 0 K. It is strained to a common cell with at least six of its atoms to a layer, and never to a smaller one or a multiple of that, even where the two lattices match, so it usually meets the face at many different sites. The work of adhesion is the work to part them, or twice the metal's surface energy if that is less. The contact angle follows from it by the Young–Dupré equation.", "method": "r²SCAN+rVV10 with PAW at 450 eV, in the DFT code. The learned potential PET-MAD searched for the face's reconstruction and the film's placing, and DFT relaxed the lowest that it found, with the ceramic's lower half held and the film's outer layers rigid. There is no dipole correction. Each material's crystal and surface energy, and an insulator's band edges, were calculated once beforehand, and aren't among this design's timed runs.", "check_against_measurements": {"summary": "The work of adhesion was compared with published wetting, mostly read at second hand (Harding 1970, Ogino 1973, Li 1992, Gladkikh 2015, and others). Nearly all is of liquid drops, whose works were divided by 0.78, the median ratio of the liquids' measured tensions to the calculated surface energies. On 46 pairs, changes were 0.73 J/m² off, against 0.84 for predicting none, but changes of substrate alone were no better than predicting none, and Fe, Co and Ni on silica came out about 1 J/m² too low. So the least change is supported only for a change of metal. A single contact angle, fitted to all pairs, does better, at 0.60. Pairs that reacted in the laboratory were left out, though some are allowed here, such as Ti on MgO. The angle was not scored, and the height and the barrier are unchecked. Three pairs that were found later, on Y₂O₃ and BaTiO₃, were missed by 0.4 to 0.6 J/m², and leave those figures nearly as they are. Only 16 of the listed crystals were compared, so the rest are unchecked, as are films of Sb, Bi and compounds.", "properties": {"work of adhesion": {"bar": "missed, with an error in a change of 0.73 J/m² where at most 0.45 was allowed, and 73% of signs right where 80% were needed", "least_change_taken_as_resolved": "0.8 J/m²"}}, "failed": {"a work of adhesion's change between two substrates": "an error in a change of 0.68 J/m², against a bar of 0.45 and 0.60 for predicting no change"}}, "warnings": ["A barrier below about 1 eV may be no barrier at all, since r²SCAN's Fermi level stops near its own conduction edge, which lies up to 0.8 eV below HSE06's.", "The pair was screened for reactions by a potential with no spin, which can miss this metal's.", "There is no Hubbard U, and no spin unless the metal is a magnet, so electrons that pass to the oxide's cations are poorly described."], "work_of_adhesion_J_per_m2": 1.41, "work_to_part_J_per_m2": 1.41, "work_to_part_before_sides_relax_J_per_m2": 2.03, "work_to_part_by_PET_MAD_J_per_m2": 1.1, "contact_angle_degrees": 115, "metal_surface_energy_J_per_m2": 2.47, "ceramic_surface_energy_mean_of_both_faces_J_per_m2": 1.44, "first_layer_above_highest_ceramic_atom_angstrom": 1.65, "first_layer_to_nearest_ceramic_atom": {"Ni–O": {"least_angstrom": 1.89, "mean_angstrom": 2.31}, "Ni–Ti": {"least_angstrom": 2.56, "mean_angstrom": 2.9}}, "in_the_top_angstrom_of_a_cell_of_the_bare_face": "2 O and 2 Ti", "area_angstrom2": 75.0, "film_principal_strains": [0.0083, -0.0475], "angle_as_laid_between_film_shortest_in_plane_bond_and_face_shortest_repeat_degrees": 8.5, "k_mesh": [4, 3, 1], "electron_barrier_with_HSE06_edges_eV": 0.59, "ceramic_HSE06_gap_on_its_mesh_eV": 3.39, "barrier_range_over_the_middle_atoms_eV": 0.51, "barrier_definition": "The bulk's HSE06 conduction edge, lined up on the electrostatic potential at the slab's middle atoms, less the slab's r²SCAN+rVV10 Fermi level. The range is the span of those atoms' line-ups. That span is between single sites of a thin, relaxed slab, and isn't the mean's error. In 173 test designs the innermost atoms alone moved the mean by at most about 0.25 eV.", "bulk_HSE06_and_r2SCAN_edges_seconds_on_16_CPUs": 7, "structure_relaxed_by_PET_MAD": {"cell_angstrom": [[-5.452, 4.583, 0.0], [-5.452, -9.167, 0.0], [0.0, 0.0, 27.701]], "elements": ["O", "O", "O", "O", "O", "O", "Ti", "Ti", "Ti", "Ti", "Ti", "Ti", "O", "O", "O", "O", "O", "O", "O", "O", "O", "O", "O", "O", "Ti", "Ti", "Ti", "Ti", "Ti", "Ti", "O", "O", "O", "O", "O", "O", "O", "O", "O", "O", "O", "O", "Ti", "Ti", "Ti", "Ti", "Ti", "Ti", "O", "O", "O", "O", "O", "O", "O", "O", "O", "O", "O", "O", "Ti", "Ti", "Ti", "Ti", "Ti", "Ti", "O", "O", "O", "O", "O", "O", "Ni", "Ni", "Ni", "Ni", "Ni", "Ni", "Ni", "Ni", "Ni", "Ni", "Ni", "Ni", "Ni", "Ni", "Ni", "Ni", "Ni", "Ni", "Ni", "Ni", "Ni", "Ni", "Ni", "Ni", "Ni", "Ni", "Ni", "Ni", "Ni", "Ni", "Ni", "Ni", "Ni", "Ni", "Ni", "Ni", "Ni", "Ni", "Ni", "Ni", "Ni", "Ni", "Ni", "Ni", "Ni", "Ni", "Ni", "Ni", "Ni", "Ni", "Ni", "Ni", "Ni", "Ni", "Ni", "Ni", "Ni", "Ni", "Ni", "Ni"], "positions_angstrom": [[-4.374, -5.907, 5.5], [-4.374, 3.26, 5.5], [-4.374, -1.323, 5.5], [-7.1, -0.968, 5.5], [-7.1, -5.552, 5.5], [-1.648, -0.968, 5.5], [-8.551, -4.825, 6.308], [-3.099, -0.242, 6.308], [-3.099, -4.825, 6.308], [-5.825, -2.05, 6.308], [-5.825, -6.633, 6.308], [-5.825, 2.534, 6.308], [-7.477, -3.198, 6.947], [-2.025, 1.386, 6.947], [-2.025, -3.198, 6.947], [-10.203, -3.677, 6.947], [-4.751, 0.906, 6.947], [-4.751, -3.677, 6.947], [-5.959, -1.374, 7.987], [-5.959, -5.957, 7.987], [-5.959, 3.21, 7.987], [-8.685, -0.918, 7.987], [-8.685, -5.501, 7.987], [-3.234, -0.918, 7.987], [-10.287, -4.426, 8.648], [-4.836, 0.157, 8.648], [-4.836, -4.426, 8.648], [-7.561, -2.449, 8.649], [-7.561, -7.032, 8.649], [-2.11, -2.449, 8.649], [-9.074, -3.189, 9.462], [-3.622, 1.395, 9.462], [-3.622, -3.189, 9.462], [-6.348, -3.686, 9.462], [-6.348, -8.27, 9.462], [-6.348, 0.897, 9.462], [-7.538, -1.409, 10.453], [-7.561, -5.998, 10.468], [-2.099, -1.401, 10.464], [-4.818, -5.463, 10.451], [-4.827, 3.694, 10.464], [-4.82, -0.876, 10.465], [-6.377, -4.734, 11.183], [-0.88, -0.078, 11.228], [-6.303, -0.03, 11.254], [-9.029, -2.166, 11.186], [-3.684, 2.353, 11.245], [-3.601, -2.192, 11.197], [-5.233, -7.76, 11.918], [-5.212, 1.397, 12.004], [-5.235, -3.182, 11.943], [-7.933, -3.678, 11.976], [-2.492, 0.903, 11.992], [-2.51, -3.703, 11.923], [-3.705, -6.0, 12.954], [-9.116, -6.002, 12.959], [-3.71, -1.379, 12.969], [-6.434, -0.902, 12.961], [-6.413, -5.489, 12.947], [-0.95, -0.849, 12.962], [-8.06, -4.533, 13.603], [-2.629, 0.057, 13.63], [-2.651, -4.517, 13.618], [-5.319, -6.964, 13.578], [-5.346, 2.318, 13.782], [-5.367, -2.375, 13.554], [-6.762, -3.308, 14.538], [-6.745, -7.859, 14.543], [-6.863, 1.412, 14.277], [-9.549, -3.683, 14.311], [-4.068, 0.947, 14.524], [-4.084, -3.611, 14.329], [-12.444, -7.042, 16.017], [-14.25, -5.54, 16.242], [-14.67, -7.965, 16.142], [-15.002, -10.381, 16.174], [-16.056, -4.012, 16.155], [-16.425, -6.368, 16.291], [-16.881, -8.892, 16.089], [-17.215, -11.303, 16.08], [-12.085, -4.58, 16.032], [-18.26, -4.899, 16.224], [-18.586, -7.26, 16.132], [-19.017, -9.795, 16.285], [-13.972, -3.02, 16.161], [-20.759, -8.239, 16.144], [-15.732, -1.483, 16.214], [-11.72, -5.862, 18.127], [-13.497, -4.346, 18.187], [-13.866, -6.833, 18.168], [-14.232, -9.249, 18.198], [-15.33, -2.811, 18.21], [-15.671, -5.263, 18.232], [-16.049, -7.741, 18.204], [-16.439, -10.167, 18.104], [-16.765, -12.605, 18.157], [-17.484, -3.731, 18.166], [-17.864, -6.188, 18.224], [-18.228, -8.625, 18.211], [-18.598, -11.106, 18.201], [-20.04, -7.099, 18.165], [-20.417, -9.537, 18.228], [-10.907, -4.746, 20.2], [-12.724, -3.218, 20.2], [-13.087, -5.663, 20.2], [-13.451, -8.107, 20.2], [-14.541, -1.69, 20.2], [-14.904, -4.135, 20.2], [-15.268, -6.579, 20.2], [-15.631, -9.024, 20.2], [-15.995, -11.468, 20.2], [-16.722, -2.607, 20.2], [-17.085, -5.052, 20.2], [-17.449, -7.496, 20.2], [-17.812, -9.94, 20.2], [-19.266, -5.968, 20.2], [-19.629, -8.413, 20.2], [-12.603, -6.987, 22.201], [-14.42, -5.459, 22.201], [-14.783, -7.903, 22.201], [-15.147, -10.348, 22.201], [-16.237, -3.931, 22.201], [-16.601, -6.376, 22.201], [-16.964, -8.82, 22.201], [-17.328, -11.264, 22.201], [-12.239, -4.542, 22.201], [-18.418, -4.848, 22.201], [-18.781, -7.292, 22.201], [-19.145, -9.737, 22.201], [-14.056, -3.014, 22.201], [-20.962, -8.209, 22.201], [-15.874, -1.487, 22.201]]}, "structure_relaxed_by_DFT": {"cell_angstrom": [[-5.452, 4.583, 0.0], [-5.452, -9.167, 0.0], [0.0, 0.0, 27.701]], "elements": ["O", "O", "O", "O", "O", "O", "Ti", "Ti", "Ti", "Ti", "Ti", "Ti", "O", "O", "O", "O", "O", "O", "O", "O", "O", "O", "O", "O", "Ti", "Ti", "Ti", "Ti", "Ti", "Ti", "O", "O", "O", "O", "O", "O", "O", "O", "O", "O", "O", "O", "Ti", "Ti", "Ti", "Ti", "Ti", "Ti", "O", "O", "O", "O", "O", "O", "O", "O", "O", "O", "O", "O", "Ti", "Ti", "Ti", "Ti", "Ti", "Ti", "O", "O", "O", "O", "O", "O", "Ni", "Ni", "Ni", "Ni", "Ni", "Ni", "Ni", "Ni", "Ni", "Ni", "Ni", "Ni", "Ni", "Ni", "Ni", "Ni", "Ni", "Ni", "Ni", "Ni", "Ni", "Ni", "Ni", "Ni", "Ni", "Ni", "Ni", "Ni", "Ni", "Ni", "Ni", "Ni", "Ni", "Ni", "Ni", "Ni", "Ni", "Ni", "Ni", "Ni", "Ni", "Ni", "Ni", "Ni", "Ni", "Ni", "Ni", "Ni", "Ni", "Ni", "Ni", "Ni", "Ni", "Ni", "Ni", "Ni", "Ni", "Ni", "Ni", "Ni"], "positions_angstrom": [[-4.374, -5.907, 5.5], [-4.374, 3.26, 5.5], [-4.374, -1.323, 5.5], [-7.1, -0.968, 5.5], [-7.1, -5.552, 5.5], [-1.648, -0.968, 5.5], [-8.551, -4.825, 6.308], [-3.099, -0.242, 6.308], [-3.099, -4.825, 6.308], [-5.825, -2.05, 6.308], [-5.825, -6.633, 6.308], [-5.825, 2.534, 6.308], [-7.477, -3.198, 6.947], [-2.025, 1.386, 6.947], [-2.025, -3.198, 6.947], [-10.203, -3.677, 6.947], [-4.751, 0.906, 6.947], [-4.751, -3.677, 6.947], [-5.959, -1.374, 7.987], [-5.959, -5.957, 7.987], [-5.959, 3.21, 7.987], [-8.685, -0.918, 7.987], [-8.685, -5.501, 7.987], [-3.234, -0.918, 7.987], [-10.287, -4.426, 8.648], [-4.836, 0.157, 8.648], [-4.836, -4.426, 8.648], [-7.561, -2.449, 8.649], [-7.561, -7.032, 8.649], [-2.11, -2.449, 8.649], [-9.074, -3.189, 9.462], [-3.622, 1.395, 9.462], [-3.622, -3.189, 9.462], [-6.348, -3.686, 9.462], [-6.348, -8.27, 9.462], [-6.348, 0.897, 9.462], [-7.532, -1.411, 10.414], [-7.554, -5.998, 10.43], [-2.091, -1.406, 10.427], [-4.814, -5.455, 10.423], [-4.82, 3.695, 10.43], [-4.811, -0.872, 10.431], [-6.395, -4.724, 11.182], [-0.899, -0.091, 11.209], [-6.332, -0.006, 11.264], [-9.032, -2.162, 11.191], [-3.704, 2.346, 11.239], [-3.641, -2.194, 11.194], [-5.23, -7.754, 11.88], [-5.204, 1.395, 11.974], [-5.221, -3.177, 11.912], [-7.93, -3.674, 11.952], [-2.484, 0.904, 11.954], [-2.497, -3.703, 11.904], [-3.707, -5.991, 12.939], [-9.11, -5.999, 12.94], [-3.705, -1.373, 12.944], [-6.432, -0.912, 12.937], [-6.424, -5.493, 12.926], [-0.942, -0.852, 12.937], [-8.074, -4.528, 13.615], [-2.633, 0.068, 13.6], [-2.626, -4.518, 13.643], [-5.332, -6.957, 13.543], [-5.323, 2.36, 13.801], [-5.365, -2.376, 13.56], [-6.778, -3.291, 14.473], [-6.759, -7.858, 14.497], [-6.849, 1.434, 14.234], [-9.579, -3.683, 14.26], [-4.074, 0.925, 14.465], [-4.093, -3.624, 14.281], [-12.477, -7.057, 16.013], [-14.284, -5.555, 16.237], [-14.693, -7.974, 16.132], [-15.03, -10.399, 16.195], [-16.091, -4.017, 16.131], [-16.456, -6.374, 16.277], [-16.892, -8.909, 16.069], [-17.233, -11.314, 16.09], [-12.114, -4.595, 16.023], [-18.295, -4.922, 16.224], [-18.616, -7.295, 16.119], [-19.048, -9.822, 16.268], [-13.991, -3.035, 16.153], [-20.782, -8.259, 16.132], [-15.765, -1.493, 16.213], [-11.718, -5.879, 18.114], [-13.511, -4.362, 18.181], [-13.874, -6.829, 18.164], [-14.238, -9.26, 18.195], [-15.341, -2.831, 18.203], [-15.686, -5.279, 18.222], [-16.064, -7.749, 18.187], [-16.438, -10.178, 18.108], [-16.782, -12.624, 18.148], [-17.502, -3.752, 18.16], [-17.872, -6.207, 18.219], [-18.242, -8.645, 18.195], [-18.606, -11.116, 18.194], [-20.048, -7.116, 18.168], [-20.421, -9.557, 18.216], [-10.897, -4.766, 20.205], [-12.715, -3.238, 20.205], [-13.078, -5.683, 20.205], [-13.442, -8.127, 20.205], [-14.532, -1.71, 20.205], [-14.895, -4.155, 20.205], [-15.259, -6.599, 20.205], [-15.622, -9.044, 20.205], [-15.986, -11.488, 20.205], [-16.712, -2.627, 20.205], [-17.076, -5.072, 20.205], [-17.439, -7.516, 20.205], [-17.803, -9.96, 20.205], [-19.256, -5.988, 20.205], [-19.62, -8.433, 20.205], [-12.593, -7.007, 22.206], [-14.411, -5.479, 22.206], [-14.774, -7.923, 22.206], [-15.138, -10.368, 22.206], [-16.228, -3.951, 22.206], [-16.591, -6.396, 22.206], [-16.955, -8.84, 22.206], [-17.318, -11.284, 22.206], [-12.23, -4.562, 22.206], [-18.408, -4.868, 22.206], [-18.772, -7.312, 22.206], [-19.135, -9.757, 22.206], [-14.047, -3.034, 22.206], [-20.953, -8.229, 22.206], [-15.864, -1.507, 22.206]]}, "run_times": ["search of a film's placings with PET-MAD (132 atoms): 99 s on 16 vCPUs (AMD EPYC).", "r²SCAN+rVV10 relaxation of a slab (132 atoms): 1,246 s on 60 vCPUs (AMD EPYC).", "r²SCAN+rVV10 relaxation of a slab, 4 runs (60 to 72 atoms): 79 to 361 s each on 16 vCPUs (AMD EPYC).", "r²SCAN+rVV10 levels of a slab (132 atoms): 461 s on 60 vCPUs (AMD EPYC)."]}